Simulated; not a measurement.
{"material": "TiGe₂ on AlN(0001)", "family": "contacts to nitride semiconductors", "design": {"semiconductor": "AlN", "face": "(0001)", "contact": "TiGe2"}, "name": "TiGe₂ on AlN(0001)", "semiconductor": "AlN", "semiconductor_face": "(0001)", "contact": "TiGe2", "contact_structure": "C54", "contact_space_group": "Fddd", "spin": "none, so any magnetic order is left out", "terminating_element": null, "segregated_element": null, "method": "Periodic cells of alternating semiconductor and contact, each with two interfaces and its own orientation of the contact, which takes the strain. The learned potential PET-MAD chose each cell's endings and arrangement. Our DFT code then relaxed all but the semiconductor's middle in r²SCAN (PAW, 480 eV). A barrier joins r²SCAN's Fermi level to the bulk's HSE06 band edges through the electrostatic potential in that middle, with spin–orbit coupling in the valence edge. It is the named face's, and the interface energy is the mean of that face's and the opposite one's. The interface energy is against the bulk semiconductor and the strained contact, whose strain energy is the learned potential's, at the chemical potentials given, and against the pure element for any added atoms. A relaxation has settled once its forces are under 0.12 eV/Å and the next step promises under 0.03 eV, or once they are under 0.35 eV/Å and two steps have gained under 0.03 eV.", "check_against_measurements": {"summary": "This method failed its comparison with measurements on such contacts. Against published electron barriers of 13 contacts on GaN and AlN, it was 1.16 eV off (root mean square), though studies of n-type and p-type layers differ by more than that among themselves. Within one study, the difference between two contacts was 1.00 eV off, which is worse than the 0.42 eV of predicting none. AlGaN₂, BN, most compounds and interface energies are unchecked. That comparison came before the search was made to favour stoichiometric faces, and a rerun of most of its cases was still worse than predicting none. The calculated gaps of GaN and AlN are 3.15 and 5.61 eV, against a measured 3.43 (Liu et al., MRS Proceedings) and 6.02 (Physical Review B 82, 075208, 2010). So these values are this method's, and aren't known to be a real contact's.", "properties": {}}, "notes": ["with one cell, the barrier is that of the arrangement found, and another search could give a different one", "on this polar face the barrier is rough, as the potential's slope in the semiconductor's middle is followed in a straight line to the face", "every interface is clean and at 0 K; the search lets the outer 3 to 4 Å of each crystal mix, which for a reactive metal can take up most or all of the contact, as that may be only 11 Å thick", "the search is short and can miss the lowest arrangement, and the barriers have no image lowering or band bending", "the k-mesh is shifted to leave out the zone's centre, so states at a band's very edge aren't sampled; a negative barrier means that the Fermi level lies in the band, and its size is rough", "VASP supplied the band edges' small steps from the k-mesh to the true extrema, and the spin–orbit shift", "the search could add or remove outer atoms, so the element that meets the contact needn't be the one that usually ends this face"], "caution": "Some of these results are doubtful; see the notes after them.", "electron_barrier_eV": 2.78, "hole_barrier_eV": 2.83, "hse06_band_gap_eV": 5.61, "interface_energy_J_per_m2": 1.2, "values_are": "means over the cells", "cells_without_a_result": 0, "barrier_standard_error_eV": 0.27, "barrier_standard_error_is": "from the 0.27 eV by which such a contact's cells usually scatter", "chemical_potentials_against_the_elements_eV": {"Al": -1.63, "N": -1.63, "Ti": -0.6, "Ge": -0.3}, "cells": [{"contact_face": "(011)", "contact_strains_percent": [6.8, 1.2], "area_angstrom2": 33.4, "formula": "Al36Ge17N39Ti14", "electron_barrier_eV": 2.78, "hole_barrier_eV": 2.83, "interface_energy_J_per_m2": 1.2, "rough_electron_barrier_at_the_opposite_face_eV": 1.46, "k_mesh": [6, 4, 1], "largest_force_eV_per_angstrom": 0.038, "relaxation_settled": true, "thickest_mixed_layer_angstrom": 0.0, "contact_atoms": 31, "contact_atoms_over_3.6_angstrom_from_the_semiconductors": 19, "structure_from_the_learned_potential": {"lattice_angstrom": [[0.0, 5.38, 0.0], [-6.212, 0.0, 0.0], [-1.195, 0.08, 38.9]], "species": ["Ge", "Ge", "Ti", "Ge", "Ge", "Ge", "Ti", "Ti", "Ti", "N", "N", "N", "N", "Al", "Al", "Al", "Al", "N", "N", "N", "N", "Al", "Al", "Al", "Al", "N", "N", "N", "N", "Al", "Al", "Al", "Al", "N", "N", "N", "N", "Al", "Al", "Al", "Al", "N", "N", "N", "N", "Al", "Al", "Al", "Al", "N", "N", "N", "N", "Al", "Al", "Al", "Al", "N", "N", "N", "N", "Al", "Al", "Al", "Al", "N", "N", "N", "N", "Al", "Al", "Al", "Al", "N", "N", "N", "N", "Al", "Al", "Al", "Al", "N", "N", "N", "Ti", "Ti", "Ti", "Ti", "Ge", "Ge", "Ge", "Ge", "Ti", "Ti", "Ge", "Ge", "Ge", "Ge", "Ti", "Ti", "Ge", "Ge", "Ge", "Ge", "Ti", "Ti"], "cartesian_positions_angstrom": [[-3.444, 3.174, -15.369], [-1.078, 0.781, -14.896], [-5.541, 2.502, -14.278], [-1.492, 3.867, -13.751], [-5.177, 5.149, -13.436], [-3.4, 1.446, -13.278], [-1.256, 0.887, -12.076], [-3.189, 3.738, -11.857], [-6.167, 3.569, -11.73], [-1.527, 2.678, -10.412], [-0.068, 5.344, -10.313], [-3.064, 5.314, -10.326], [-4.662, 2.802, -10.334], [-3.126, 1.757, -9.755], [-6.166, 1.753, -9.667], [-4.662, 4.569, -9.616], [-1.566, 4.467, -9.582], [-3.104, 1.789, -7.854], [-6.206, 1.788, -7.809], [-4.664, 4.505, -7.768], [-1.555, 4.467, -7.744], [-4.65, 2.692, -7.184], [-1.558, 2.671, -7.167], [-3.108, 0.011, -7.155], [-0.004, 0.002, -7.141], [-3.107, 5.385, -5.284], [-4.656, 2.688, -5.302], [-0.001, 0.002, -5.276], [-1.555, 2.681, -5.291], [-4.658, 4.482, -4.667], [0.002, 1.795, -4.664], [-1.555, 4.48, -4.668], [-3.108, 1.794, -4.662], [-4.659, 4.483, -2.781], [0.0, 1.793, -2.781], [-1.553, 4.483, -2.781], [-3.106, 1.793, -2.781], [-3.106, 5.38, -2.193], [-4.659, 2.69, -2.193], [0.0, 0.0, -2.193], [-1.553, 2.69, -2.193], [-3.106, 5.38, -0.294], [-4.659, 2.69, -0.294], [0.0, 0.0, -0.294], [-1.553, 2.69, -0.294], [-4.659, 4.483, 0.294], [0.0, 1.793, 0.294], [-1.553, 4.483, 0.294], [-3.106, 1.793, 0.294], [-4.659, 4.483, 2.193], [0.0, 1.793, 2.193], [-1.553, 4.483, 2.193], [-3.106, 1.793, 2.193], [-3.106, 5.38, 2.781], [-4.659, 2.69, 2.781], [0.0, 0.0, 2.781], [-1.553, 2.69, 2.781], [-3.106, 5.381, 4.685], [-4.66, 2.69, 4.689], [0.001, 0.0, 4.686], [-1.553, 2.689, 4.687], [-4.658, 4.485, 5.267], [-0.001, 1.792, 5.268], [-1.554, 4.484, 5.262], [-3.106, 1.793, 5.267], [-1.553, 4.486, 7.167], [-4.656, 4.487, 7.177], [-0.003, 1.792, 7.18], [-3.104, 1.792, 7.178], [-4.659, 2.692, 7.738], [-1.554, 2.699, 7.742], [-0.003, 5.374, 7.75], [-3.1, 5.38, 7.753], [-4.663, 2.689, 9.646], [-1.555, 2.705, 9.659], [-0.004, 5.367, 9.669], [-3.098, 0.002, 9.678], [-0.005, 1.79, 10.198], [-3.109, 1.813, 10.22], [-4.652, 4.472, 10.24], [-1.557, 4.48, 10.295], [-0.016, 1.754, 12.106], [-3.127, 1.862, 12.125], [-4.622, 4.465, 12.159], [-4.614, 0.891, 12.922], [-1.603, 0.973, 12.945], [-6.123, 3.496, 12.975], [-3.091, 3.612, 13.252], [-0.913, 4.76, 14.954], [-3.465, 0.307, 15.069], [-4.736, 2.736, 15.224], [-1.382, 2.258, 15.232], [-5.65, 0.382, 16.771], [-2.62, 4.182, 16.888], [-4.721, 2.965, 17.768], [-1.588, 1.519, 17.762], [-0.56, 4.26, 18.639], [-3.725, 0.268, 18.701], [-5.727, 1.583, 19.721], [-2.62, 2.963, 19.699], [-1.48, 0.256, 20.725], [-4.778, 4.22, 20.742], [-3.656, 1.531, 21.691], [-0.603, 2.796, 21.852], [-2.642, 4.229, 22.473], [-5.8, 0.285, 22.762]]}, "structure_relaxed_in_r2scan": {"lattice_angstrom": [[0.0, 5.38, 0.0], [-6.212, 0.0, 0.0], [-1.122, 0.236, 38.902]], "species": ["Ge", "Ge", "Ti", "Ge", "Ge", "Ge", "Ti", "Ti", "Ti", "N", "N", "N", "N", "Al", "Al", "Al", "Al", "N", "N", "N", "N", "Al", "Al", "Al", "Al", "N", "N", "N", "N", "Al", "Al", "Al", "Al", "N", "N", "N", "N", "Al", "Al", "Al", "Al", "N", "N", "N", "N", "Al", "Al", "Al", "Al", "N", "N", "N", "N", "Al", "Al", "Al", "Al", "N", "N", "N", "N", "Al", "Al", "Al", "Al", "N", "N", "N", "N", "Al", "Al", "Al", "Al", "N", "N", "N", "N", "Al", "Al", "Al", "Al", "N", "N", "N", "Ti", "Ti", "Ti", "Ti", "Ge", "Ge", "Ge", "Ge", "Ti", "Ti", "Ge", "Ge", "Ge", "Ge", "Ti", "Ti", "Ge", "Ge", "Ge", "Ge", "Ti", "Ti"], "cartesian_positions_angstrom": [[-3.516, 3.285, -15.189], [-1.198, 0.781, -14.906], [-5.577, 2.386, -14.271], [-1.463, 3.824, -13.763], [-5.155, 5.097, -13.47], [-3.453, 1.426, -13.14], [-1.241, 0.86, -12.032], [-3.175, 3.768, -11.859], [-6.156, 3.534, -11.736], [-1.53, 2.679, -10.347], [-0.068, 5.35, -10.272], [-3.067, 5.328, -10.253], [-4.66, 2.787, -10.26], [-3.123, 1.768, -9.748], [-6.168, 1.763, -9.669], [-4.665, 4.562, -9.626], [-1.564, 4.463, -9.585], [-3.101, 1.794, -7.814], [-6.208, 1.79, -7.777], [-4.666, 4.506, -7.742], [-1.552, 4.468, -7.72], [-4.649, 2.696, -7.194], [-1.556, 2.673, -7.17], [-3.108, 0.013, -7.169], [-0.003, 0.004, -7.149], [-3.106, 5.386, -5.273], [-4.656, 2.691, -5.287], [-0.001, 0.004, -5.262], [-1.553, 2.684, -5.274], [-4.657, 4.483, -4.68], [0.003, 1.796, -4.675], [-1.555, 4.482, -4.679], [-3.107, 1.795, -4.674], [-4.659, 4.483, -2.781], [0.0, 1.793, -2.781], [-1.553, 4.483, -2.781], [-3.106, 1.793, -2.781], [-3.106, 5.38, -2.193], [-4.659, 2.69, -2.193], [0.0, 0.0, -2.193], [-1.553, 2.69, -2.193], [-3.106, 5.38, -0.294], [-4.659, 2.69, -0.294], [0.0, 0.0, -0.294], [-1.553, 2.69, -0.294], [-4.659, 4.483, 0.294], [0.0, 1.793, 0.294], [-1.553, 4.483, 0.294], [-3.106, 1.793, 0.294], [-4.659, 4.483, 2.193], [0.0, 1.793, 2.193], [-1.553, 4.483, 2.193], [-3.106, 1.793, 2.193], [-3.106, 5.38, 2.781], [-4.659, 2.69, 2.781], [0.0, 0.0, 2.781], [-1.553, 2.69, 2.781], [-3.104, 5.376, 4.675], [-4.657, 2.686, 4.678], [0.003, -0.004, 4.677], [-1.551, 2.685, 4.676], [-4.655, 4.479, 5.274], [0.001, 1.788, 5.274], [-1.551, 4.478, 5.271], [-3.103, 1.787, 5.276], [-1.55, 4.476, 7.164], [-4.651, 4.475, 7.17], [0.001, 1.783, 7.172], [-3.101, 1.781, 7.174], [-4.656, 2.681, 7.762], [-1.55, 2.688, 7.766], [0.003, 5.365, 7.766], [-3.096, 5.368, 7.778], [-4.66, 2.679, 9.653], [-1.552, 2.688, 9.664], [0.008, 5.362, 9.66], [-3.092, -0.013, 9.683], [-0.001, 1.775, 10.234], [-3.105, 1.796, 10.253], [-4.65, 4.461, 10.27], [-1.538, 4.471, 10.324], [-0.035, 1.727, 12.133], [-3.142, 1.848, 12.148], [-4.65, 4.442, 12.174], [-4.616, 0.868, 12.901], [-1.644, 0.982, 13.006], [-6.158, 3.483, 12.966], [-3.075, 3.625, 13.32], [-0.897, 4.766, 14.993], [-3.482, 0.35, 15.076], [-4.78, 2.785, 15.241], [-1.408, 2.296, 15.274], [-5.683, 0.459, 16.817], [-2.652, 4.259, 16.898], [-4.726, 3.071, 17.785], [-1.615, 1.579, 17.775], [-0.593, 4.287, 18.678], [-3.724, 0.355, 18.756], [-5.774, 1.666, 19.712], [-2.636, 2.99, 19.768], [-1.581, 0.346, 20.704], [-4.788, 4.27, 20.745], [-3.729, 1.579, 21.764], [-0.58, 2.886, 21.867], [-2.62, 4.276, 22.513], [-5.883, 0.316, 22.696]]}}], "notes_on_the_results": {"known_limit": "This design's search didn't favour stoichiometric faces.", "notes": ["in cell 1 the two interfaces together hold much more N than the semiconductor's formula gives, as the search could add and remove atoms; a real contact with less N to draw on could have another barrier", "the chemical potentials given are in the middle of the range that the two crystals allow; the search could add or remove atoms at those, as if from a reservoir, and the interface energy includes what that gained; had the two crystals been their only source, with pure elements left over, the same cells would give about 3.2 J/m², or less if those elements reacted in turn"]}, "run_times": ["structure search with the learned potential PET-MAD, 4 runs (73 to 179 atoms): 324 to 1,070 s each on 16 vCPUs (AMD EPYC).", "r²SCAN relaxation in our DFT code (106 atoms): 179 s on 16 vCPUs (Intel Xeon).", "r²SCAN single point in our DFT code (106 atoms): 268 s on 16 vCPUs (AMD EPYC)."]}